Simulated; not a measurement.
{"formula": "Pd3Ag8", "space_group": "C2/m", "property": "Bader charges", "method": {"name": "r²SCAN, with Bader's analysis of the density", "program": "our DFT code", "known_error": "In our tests on over 100 crystals, our DFT code's and VASP's mean charges of an element differed by 0.01 e in the median, and by about 0.3 e at most, in perchlorates, where our DFT code's match a calculation with all the electrons."}, "notes": ["A Bader charge is not an oxidation state: in a salt it's usually smaller, and in an alloy it also counts how the atoms share the space.", "Our own script averages the atoms' charges, and gives any maximum of the density on a bond between two like atoms of a non-metal or metalloid to those atoms.", "Electrons between the atoms, as in an electride, count as an atom's unless the density has a maximum there."], "values": {"mean_charges_e": {"Pd": -0.2, "Ag": 0.08}, "mean_basin_volumes_Å3": {"Pd": 17.2, "Ag": 16.3}}, "structure": {"cell": {"a": 9.022, "b": 4.05, "c": 10.316, "beta": 105.3}, "sites": [["Pd", "2a", 0, 0, 0], ["Pd", "4i", 0.0911, 0, 0.6352], ["Ag", "4i", 0.1808, 0, 0.2732], ["Ag", "4i", 0.273, 0, 0.9087], ["Ag", "4i", 0.3649, 0, 0.5446], ["Ag", "4i", 0.4537, 0, 0.1823]], "relaxed_in": "r²SCAN", "starting_structure": "a calculated one from the Alexandria database"}, "ground_state": {"method": "r²SCAN", "program": "our DFT code", "energy_above_hull_meV_per_atom": 0, "magnetic_order": "none"}, "run_times": {"this_property": ["Our DFT code, r²SCAN single point with Bader charges (11 atoms, 540 k-points): 22 s on 16 vCPUs (AMD EPYC)."]}}